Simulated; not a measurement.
{"formula": "RhPdPtSn", "space_group": "F-43m", "property": "orbital make-up of the electronic states", "method": {"name": "r²SCAN, with Löwdin's projections of the states", "program": "our DFT code", "known_error": "In our tests on 61 crystals, our DFT code and VASP agreed within 0.05 eV on a centre and 1 point on a share nine times in ten, but another choice of orbitals often changes a share by 10 to 60% of itself, and typically moves a centre by 0.1 eV, or by 0.3 for an early metal's d and 0.7 for a metal's p."}, "notes": ["Our DFT code projects the states on free atoms' orbitals, made orthogonal by Löwdin's method, and our own script averages over energy, so counts and shares are approximate.", "A shell's centre is the mean energy of the middle 80% of its filled states, over all its element's atoms, and its marks are the means around their 10% and 90% points. Its count includes its share of the bonds, so a formally empty shell has one too.", "Energies are from the Fermi level, and states are counted down to −12 eV, or −17 for Sn 5s and Sn 5p. A shell may have gaps between its marks, so its centre is a mean and needn't be a level. Weight in a distant band can pull a mark far out, and the centre too.", "Densities of states are of both spins, and are converged to about 5%, except beside narrow peaks and in dips. Those at the Fermi level are averaged over about 0.1 eV, so beside a steep edge they take in its tail.", "The rest of the states lies in shells that aren't named, such as most elements' outer s, or in no orbital, as between the atoms. Most metals' empty p shells aren't projected on, so their neighbours' counts and shares take in part of that weight.", "These states are calculated without spin–orbit coupling, which would split Pt 5d and Sn 5p."], "values": {"filled_shells": {"Rh 4d": {"electrons_per_atom": 8.5, "centre_eV": -2.18, "lower_mark_eV": -4.7, "upper_mark_eV": -0.5}, "Pd 4d": {"electrons_per_atom": 9.3, "centre_eV": -2.56, "lower_mark_eV": -4.9, "upper_mark_eV": -0.7}, "Pt 5d": {"electrons_per_atom": 9.1, "centre_eV": -3.44, "lower_mark_eV": -5.3, "upper_mark_eV": -1.1}, "Sn 5s": {"electrons_per_atom": 1.3, "centre_eV": -8.49, "lower_mark_eV": -9.9, "upper_mark_eV": -2.8}, "Sn 5p": {"electrons_per_atom": 2.5, "centre_eV": -4.51, "lower_mark_eV": -6.4, "upper_mark_eV": -1.5}}, "states_at_the_fermi_level_per_eV_per_atom": 0.36, "mean_states_per_eV_per_atom_in_ranges_from_the_fermi_level": {"−1.5 to 0 eV": 1.31, "−0.3 to 0 eV": 0.46, "0 to 0.3 eV": 0.52, "0 to 1.5 eV": 0.42}, "shares_at_the_fermi_level_percent": {"Rh 4d": 40, "Pd 4d": 20, "Pt 5d": 15, "Sn 5p": 13, "Sn 5s": 1, "the rest": 10}, "states_at_the_fermi_level_per_eV_per_atom_of_its_element": {"Rh 4d": 0.58, "Pd 4d": 0.29, "Pt 5d": 0.21, "Sn 5s": 0.015, "Sn 5p": 0.2}}, "structure": {"cell": {"a": 6.335}, "sites": [["Rh", "4a", 0, 0, 0], ["Pd", "4c", 0.25, 0.25, 0.25], ["Pt", "4b", 0.5, 0.5, 0.5], ["Sn", "4d", 0.75, 0.75, 0.75]], "relaxed_in": "r²SCAN", "starting_structure": "a calculated one from the Alexandria database"}, "ground_state": {"method": "r²SCAN", "program": "our DFT code", "energy_above_hull_meV_per_atom": 91, "magnetic_order": "none"}, "notes_on_the_results": {"notes": ["Within 1.5 eV of the Fermi level the density of states, per eV and atom and averaged over about 0.1 eV, is highest (2.17) at −1.30 eV. It stays above half of that from −2.63 to −1.12 eV, which reaches beyond those 1.5 eV. Within 1.5 eV of the Fermi level it is lowest (0.32) at −0.05 eV."]}, "run_times": {"this_property": ["Our DFT code, r²SCAN single point with density of states (4 atoms, 10×10×10 k-mesh, 18×18×18 k-mesh for the density of states): 38 s on 4 vCPUs (Intel Xeon)."]}}